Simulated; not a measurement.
{"formula": "AuBi2As", "space_group": "R-3m", "property": "Mössbauer parameters", "of": {"nucleus": "197Au"}, "method": {"name": "r²SCAN+rVV10", "program": "dft", "known_error": "Those of linear gold(I) were 11 to 38% too small, and those of square-planar gold(III) up to 1.9 mm/s off, most of all where the measured one is near zero."}, "notes": ["Spin–orbit coupling is left out, which can move the gradients at and beside Au and Bi. In our tests it moved some heavy elements' by next to nothing, and Bi's in Bi₂Se₃ by over half.", "The line was fitted to shifts from −1.47 to +2.45 mm/s, so one outside that range may be further off."], "values": {"sites": {"Au": {"isomer_shift_mm_per_s": null, "quadrupole_splitting_mm_per_s": -0.55, "Vzz_1e21_V_per_m2": -5.15, "asymmetry": 0, "Vzz_axis": "along c"}}}, "structure": {"cell": {"a": 4.1, "c": 21.117}, "sites": [["Au", "3a", 0, 0, 0], ["Bi", "6c", 0, 0, 0.2518], ["As", "3b", 0, 0, 0.5]], "relaxed_in": "r²SCAN+rVV10", "starting_structure": "a calculated one from the Alexandria database"}, "ground_state": {"method": "r²SCAN+rVV10", "program": "dft", "energy_above_hull_meV_per_atom": 53, "magnetic_order": "none"}, "notes_on_the_results": {"notes": ["The parameters are for atoms at rest. Velocities are for the γ ray of 77.3 keV. The splitting has the sign of eQVzz, for the ground level's tabulated quadrupole moment Q of +547 mb (Stone, IAEA, INDC(NDS)-0833, 2021).", "At Au the isomer shift comes out as +4.29 mm/s.", "By Löwdin's projections in the DFT code, Au's d orbitals hold 9.66 electrons, and dxy + dx²−y² − (dxz + dyz)/2 − dz² is +0.01, with z along the axis of Vzz. These counts move charge from anions to cations, so they compare only between sites with like neighbours, and to about 0.03 electron. A positive imbalance makes Vzz more positive, but uneven p orbitals, which aren't counted, often outweigh it.", "The isomer shift is against a source in Pt, from the density at the nucleus by a straight line that is fitted to the measured shifts of 12 sites. It misses those by nearly a fifth of their range, so the shift isn't given as a value."]}, "run_times": {"this_property": ["r²SCAN+rVV10 single point with electric field gradients (4 atoms, 10,976 k-points): 2.6 min on 4 vCPUs (Intel Xeon).", "r²SCAN+rVV10 single point with electric field gradients on a coarser k-mesh as a check (4 atoms, 4,000 k-points): 69 s on 4 vCPUs (Intel Xeon).", "r²SCAN+rVV10 single point (4 atoms, 2,646 k-points): 32 s on 4 vCPUs (AMD EPYC).", "Together these used 17 vCPU-minutes."]}}